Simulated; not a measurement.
{"formula": "Ca4As3", "space_group": "Pbam", "property": "point defect", "of": {"defect": "Sn on As's site", "site": ["As", "4f", 0, 0.5, 0.1218]}, "method": {"name": "r²SCAN+rVV10 supercell at one k-point, searched from several starting structures in PBEsol, corrected for its size, and set against HSE06's band edges", "program": "VASP 6.6.1, with our DFT code for the band edges and the permittivity, and pydefect 0.10.1 for the correction", "known_error": "Twenty-four acceptors' levels were 0.26 eV from measured ones on average, and mostly too deep, and localised holes were up to 0.8 eV too deep; formation energies were 0.5 eV off for Schottky and Frenkel pairs, nearly all in halides, and a like calculation of neutral oxygen vacancies was 0.8 eV off."}, "notes": ["Charges from +1 to −1 were calculated, in a supercell of 56 atoms whose images lie 10.3 Å apart. There, at one mean-value k-point, away from Γ, VASP relaxed ten defect structures with PBEsol, and then, with r²SCAN+rVV10, the best at each charge that the defect held. A relaxation stops, often at its first step in the second functional, once it is predicted to gain under 4 meV more in the first or 8 meV in the second, and that gain is counted. One that runs out of steps may have up to 50 meV left. The size correction (after Kumagai and Oba) uses a static permittivity of 18 to 24 by axis. Of three sites it is on the one that is lowest at a charge of −1, by 0.52 and 1.30 eV in PBEsol. Its other charges were started only there, and on another site its levels may differ. Of the five sites that As has, only three were calculated.", "Only the nearest neighbours are listed, so longer bonds may be left out."], "caution": "Some of these results are doubtful; see the notes after them.", "structure": {"cell": {"a": 11.48, "b": 12.018, "c": 10.346}, "sites": [["Ca", "4e", 0, 0, 0.1852], ["Ca", "4g", 0.1014, 0.2929, 0], ["Ca", "4g", 0.2261, 0.5766, 0], ["Ca", "4h", 0.1247, 0.1365, 0.5], ["Ca", "8i", 0.0938, 0.7357, 0.2725], ["Ca", "8i", 0.1762, 0.4338, 0.3235], ["As", "4f", 0, 0.5, 0.1218], ["As", "4g", 0.1394, 0.8571, 0], ["As", "4h", 0.0388, 0.5975, 0.5], ["As", "4h", 0.1354, 0.8864, 0.5], ["As", "8i", 0.1631, 0.1763, 0.2335]], "relaxed_in": "r²SCAN+rVV10", "starting_structure": "a measured one from the Crystallography Open Database"}, "values": {"host_band_gap_eV": 1.13, "stable_charges": [0, -1], "further_charges_may_be_stable": true, "transition_levels": [{"charges": "0/-1", "above_valence_band_eV": 0.22, "below_conduction_band_eV": 0.91}], "formation_energy_with_fermi_level_at_valence_band_top_eV": {"0": 0.72, "-1": 0.94}, "formation_energy_with_fermi_level_in_mid_gap_eV": 0.38, "growth_for_these_energies": {"favours_the_defect": "most", "chemical_potentials_from_elements_at_0_K_eV": {"Sn": -0.17, "As": -1.4}, "in_equilibrium_with": ["solid Ca₃As₂ from our own calculations", "solid CaSn from the Materials Project"]}, "unpaired_electrons": {"0": 1, "-1": 0}}, "ground_state": {"method": "r²SCAN+rVV10", "program": "our DFT code", "energy_above_hull_meV_per_atom": 0, "magnetic_order": "none"}, "notes_on_the_results": {"notes": ["Aligned by the mean electrostatic potential, HSE06's valence-band top lies 0.19 eV below r²SCAN+rVV10's, and its conduction-band bottom 0.18 eV above r²SCAN+rVV10's, whose gap is 0.75 eV with the supercell's settings. Unless it is said below, a deep level stays put while those edges move, so its depth changes by that edge's shift.", "At the level (0/−1) the hole is localised on a single Sn (one with 1 As neighbour). Its energy is taken from the orbital that it empties, in the distorted cell with that orbital filled, since r²SCAN would spread it out, and moves with the valence-band top from r²SCAN to HSE06. In our tests holes that spread this far over their neighbours came out 0.2 to 0.3 eV too deep in a cell of the usual size. So this acceptor may really be shallow. It isn't known whether the defect can turn positive, since no starting structure put a second hole into the first one's distortion.", "At a charge of −1, it has 1 As at 2.72 Å and 6 Ca at 3.01 to 3.10 Å, where As had 1 As at 2.52 Å and 6 Ca at 3.02 Å. At a charge of 0 the defect has the localised hole. 37% of its orbital is on one Sn, with 16% in all on two As nearby. The Sn's bond to As, of 2.72 Å, shortens by 0.02 Å. Farther out, eight Ca at 3.01 to 6.65 Å move most, by 0.05 Å.", "The following capture's numbers are only for information, and aren't settled, since the carrier is loosely trapped, and in GaN such a one's emission came out 0.8 eV too low. At a charge of 0 the defect can capture an electron from the conduction-band bottom, which frees 0.91 eV. The atoms then move, by 1.5 amu^½ Å in mass-weighted distance, and give 0.23 eV to phonons, so the emission peaks at 0.68 eV. Of that relaxation, 0.11 eV is the correction for the cell's size, mostly for the ions' polarisation beyond it. The motion and its forces are only those within the cell. By the forces that set off that motion, the phonons' mean energy is 28 meV, and so the Huang–Rhys factor is 8.0. That makes the band 0.19 eV wide at half its height in the cold, and 0.27 eV at 300 K. The two states' parabolas cross 0.51 eV up, which is the classical barrier to capture without light. Any error in HSE06's gap passes into these energies.", "With the Fermi level less than 0.18 eV below the conduction-band bottom its energy is below zero, so it would form until it had pushed the Fermi level back.", "The remaining notes are on the crystal's structure and ground state.", "An estimate puts this formula's other structure higher. It rests on a stored DFT result in ABINIT's r²SCAN, shifted by a fit to the scale of our DFT code's r²SCAN+rVV10. Only the shift depends on a structure that a learned potential relaxed.", "At its size, the gap in r²SCAN+rVV10 is typically 20 to 40% too narrow, by our tests, and can be under half the real one."]}, "run_times": {"this_property": ["Our DFT code, r²SCAN single point (56 atoms, 8 k-points): 45 s on 4 vCPUs (AMD EPYC).", "Our DFT code, r²SCAN single point (56 atoms, 36 k-points): 40 s on 16 vCPUs (AMD EPYC).", "Our DFT code, r²SCAN single point with band energies, 2 runs (56 atoms, 3×3×3 k-mesh): 30 s (bands at 8 k-points) and 70 s (bands at 42 k-points) on 16 vCPUs (AMD EPYC).", "Our DFT code, r²SCAN single point with band energies (56 atoms, 3×3×3 k-mesh, bands at 4 k-points): 80 s on 4 vCPUs (Intel Xeon 6975P-C).", "Our DFT code, HSE06 single point with band energies (56 atoms, 4 k-points, bands at 1 k-point): 35 min on 32 vCPUs (Intel Xeon).", "Our DFT code, r²SCAN DFPT Γ-point phonons, permittivity and Born charges with their ground state (56 atoms, 3×3×3 k-mesh, further k-points of its own for the field's response): 28 s on one H100 GPU.", "pydefect, finite-size charge corrections, 20 runs: 2 to 4 s each on 4 vCPUs (AMD EPYC), summing to 56 s.", "Its runs, timed or not, include those on the perfect crystal, and any on an element, but not those behind its hull of competing phases."]}}